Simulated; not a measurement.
{"formula": "Ru2Si3", "space_group": "Pbcn", "property": "relaxed structure and ground state", "method": {"name": "BLYP", "program": "dft", "in_general": "The crystal is relaxed with density functional theory in a plane-wave PAW code, using BLYP, a GGA functional, with spin. DFT starts from a learned potential's guess (PET-MAD or PET-OMat) where that lies near the starting structure, and from the starting structure too where the guess goes far. A few collinear magnetic orders are tried wherever a moment survives, and the relaxation keeps the starting symmetry unless such an order lowers it. All this is at 0 K, for perfectly ordered crystals, without zero-point energy, spin–orbit coupling, a Hubbard U or long-range dispersion forces."}, "structure": {"cell": {"a": 11.353, "b": 9.106, "c": 5.665}, "sites": [["Ru", "4c", 0, 0.0389, 0.25], ["Ru", "4c", 0, 0.5753, 0.25], ["Ru", "8d", 0.2449, 0.1877, 0.2414], ["Si", "8d", 0.0745, 0.2076, 0.9467], ["Si", "8d", 0.1311, 0.3952, 0.4022], ["Si", "8d", 0.1793, 0.0643, 0.5914]], "relaxed_in": "BLYP", "starting_structure": "a calculated one from the Materials Project", "before_relaxation": {"space_group": "Pbcn", "cell": {"a": 11.091, "b": 8.951, "c": 5.543}, "sites": [["Ru", "4c", 0, 0.0399, 0.25], ["Ru", "4c", 0, 0.5762, 0.25], ["Ru", "8d", 0.2456, 0.1878, 0.2369], ["Si", "8d", 0.0741, 0.2056, 0.9418], ["Si", "8d", 0.1321, 0.3962, 0.3963], ["Si", "8d", 0.1797, 0.0628, 0.5868]]}}, "values": {"volume_Å3_per_atom": 14.64, "density_g_per_cm3": 6.5, "formation_energy_eV_per_atom": -0.391, "band_gap_eV": 0.51, "least_direct_gap_eV": 0.51, "magnetic_order": "none"}, "notes_on_the_results": {"notes": ["Relaxed Ru₂Si₃: space group Pbcn, 40 atoms in the primitive cell, 14.64 Å³ per atom, 6.50 g/cm³", "Neighbours: Ru1 has 8 Si at 2.42 to 2.82 Å and 4 Ru (2 at 2.92 and 2 at 3.09 Å). Ru2 has 6 Si (2 at 2.38, 2 at 2.42 and 2 at 2.48 Å) and 4 Ru (2 at 3.07 and 2 at 3.15 Å). Ru3 has 7 Si at 2.40 to 2.56 Å and 4 Ru (2 at 3.05, 1 at 3.07 and 1 at 3.09 Å). Si1 has 5 Ru at 2.42 to 2.65 Å and 3 Si (1 at 2.68, 1 at 2.80 and 1 at 2.87 Å). Si2 has 4 Ru at 2.38 to 2.50 Å and 2 Si at 2.80 and 2.85 Å. Si3 has 5 Ru at 2.40 to 2.82 Å and 4 Si at 2.68 to 2.87 Å.", "Formation energy: −0.391 eV per atom, from hcp Ru (space group P6_3/mmc) and Si (space group Fd-3m).", "Magnetism: no moments survive from a start with parallel spins.", "Band gap (BLYP): 0.51 eV, direct, at Γ."]}, "run_times": {"this_calculation": ["The learned potential PET-MAD, first guess at the structure, which DFT may not use (40 atoms): 13 s on 4 vCPUs (AMD EPYC).", "BLYP single point, 2 runs (40 atoms): 2.1 min (64 k-points) and 2.5 min (16 k-points, spin-polarised) on 4 vCPUs (Intel Xeon).", "BLYP single point (40 atoms, 72 k-points): 20 s on 16 vCPUs (Intel Xeon).", "BLYP relaxation (40 atoms, 32 k-points, 6 steps): 48 s on 16 vCPUs (Intel Xeon).", "BLYP single point with band energies, 2 runs (40 atoms, 54 k-points): 9 s (bands at 4 k-points) and 35 s (bands at 69 k-points) on 16 vCPUs (AMD EPYC).", "Together these used 49 vCPU-minutes."]}}